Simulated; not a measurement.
{"formula": "Nb2S2IBr", "space_group": "Imm2", "property": "refractive index and optical absorption", "method": {"name": "r²SCAN+rVV10 by independent particles, moved to HSE06's gap, without excitons, local fields, phonons or spin–orbit coupling", "program": "dft", "known_error": "In our tests on 54 crystals with direct gaps over 1.2 eV, it missed the refractive index measured below the gap by 3% on average, while Abbe numbers were about a quarter too high, and absorption near the edge was often only half the measured."}, "notes": ["The onsets share the error of HSE06's gap. We have no test on such crystals, and in our tests on other compounds of early transition metals HSE06 was usually wider than the measured gap, mostly an edge of absorption, by 0.4 to 1.0 eV.", "Coordinates of k are in the reciprocal axes of the conventional cell."], "caution": "Some of these results are doubtful; see the notes after them.", "values": {"refractive_index_at_long_wavelengths": 3.03, "electronic_permittivity": 9.19, "refractive_index_at_589_nm": 3.45, "refractive_index_at_589_nm_by_polarisation": {"along a": 4.57, "along b": 2.88, "along c": 2.9}, "birefringence_at_long_wavelengths": 0.232, "birefringence_at_589_nm": 1.687, "abbe_number": null, "onset_of_direct_absorption_at_1_per_μm_eV": 0.92, "onset_above_band_gap_eV": 0.0, "onset_of_direct_absorption_at_10_per_μm_eV": 1.45, "direct_absorption_at_589_nm_per_μm": 25, "efficiency_of_an_ideal_solar_cell_0.5_μm_thick_by_direct_absorption_percent": 28.8}, "structure": {"cell": {"a": 7.543, "b": 7.368, "c": 10.301}, "sites": [["Nb", "4c", 0.2144, 0, 0], ["Nb", "4d", 0, 0.1851, 0.1909], ["S", "4c", 0.2641, 0, 0.2286], ["S", "4d", 0, 0.234, 0.9589], ["I", "4c", 0.2529, 0, 0.7105], ["Br", "4d", 0, 0.2588, 0.465]], "relaxed_in": "r²SCAN+rVV10", "starting_structure": "a calculated one, made by putting other elements into a structure from the Materials Project or the Crystallography Open Database and relaxing it with the learned potential PET-OMat"}, "ground_state": {"method": "r²SCAN+rVV10", "program": "dft", "energy_above_hull_meV_per_atom": 17, "magnetic_order": "none"}, "notes_on_the_results": {"notes": ["Every transition is moved up by 0.59 eV, which makes the least direct gap 0.92 eV, as in HSE06. That is also its band gap.", "The transition across r²SCAN+rVV10's least direct gap, at the zone-boundary point k = (0, 0, 1), is weak: its Kane energy 2|p|²/m is 0.11 eV, as a mean over polarisations (0.32 along a, 0.00 along b and 0.00 along c). The first transition at that point whose mean Kane energy is 1 eV or more lies 2.78 eV higher.", "Some polarisation reaches 1 per μm at 0.92 eV, and at 1.36 eV all of them do, a spread of 0.44 eV. By axis, it is first reached at 0.92 eV along a, 1.33 eV along b and 1.14 eV along c.", "Up to 8 eV, the mean ε₂, smoothed by 0.1 eV, has 6 peaks, of which the lowest in energy and the most prominent are 3.1 at 1.5 eV, 5.4 at 2.1 eV, 9.5 at 4.4 eV and 10 at 6.8 eV.", "Light of 589 nm lies above the direct gap, so the index there is the real part of a complex one, which we haven't tested and which can change fast with the wavelength. The mean index doesn't rise from 656 nm to 486, where it is 3.38 and 3.21, so it has no Abbe number.", "The mean indices, the absorption, its onsets and the efficiency are from n and k averaged over the three principal polarisations, whose permittivities are the eigenvalues of the complex tensor. The electronic permittivity is the mean of those eigenvalues in the static limit, and so needn't be the mean index squared. At 589 nm the three polarisations have indices of 2.88, 2.90 and 4.57, and coefficients 4πk/λ of 9.2, 6.0 and 61 per μm. Where the polarisations differ much, a real film or powder can be far from their mean, depending on its grains' size and orientation.", "Sunlight (AM1.5G) offers 52.0 mA/cm² above the band gap of 0.92 eV, of which a film 500 nm thick on a mirror, with no reflection at its front, absorbs 49.4. With only the radiative loss of a perfect absorber with that gap, a film's efficiency would be 28.8%. That is as uncertain as the absorption near the edge.", "The shift exceeds the gap that it corrects, so the strength of the absorption near the edge is uncertain. If p, d or f levels of I form a band edge, spin–orbit coupling mixes them, which can brighten a weak or forbidden transition, though not one that parity forbids, and can shrink the spread between polarisations.", "The remaining notes are on the crystal's structure and ground state.", "In r²SCAN+rVV10, a gap as narrow as this crystal's is often half the real one, or less."]}, "run_times": {"this_property": ["HSE06 single point, 2 runs (12 atoms, 4×4×4 k-mesh): 16 to 19 s each on 16 vCPUs (AMD EPYC).", "r²SCAN+rVV10 single point with independent-particle optics (12 atoms, 5×5×5 k-mesh, 135 bands, k·p interpolation between the k-points): 2.1 min on 4 vCPUs (Intel Xeon).", "r²SCAN+rVV10 single point with independent-particle optics (12 atoms, 5×5×5 k-mesh, 1 k-point for the optics, 36 empty bands): 96 s on 4 vCPUs (Intel Xeon).", "Together these used 24 vCPU-minutes."]}}